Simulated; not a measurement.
{"formula": "GdCd", "space_group": "Pm-3m", "property": "surface energy and work function", "of": {"face": "(1 0 0)", "terminations": ["Gd, with Cd at 1.88 Å beneath it as cut", "Cd, with Gd at 1.88 Å beneath it as cut"]}, "method": {"name": "r²SCAN on a slab", "program": "dft", "known_error": "In our r²SCAN tests on four faces of Fe and Ni, work functions were 0.25 to 1.0 eV too low, and Fe's mean surface energy matched measurement; other magnets' are untested."}, "notes": ["The slab was started in the crystal's magnetic order, and no other was tried at the face.", "The surface stress is rough: in our test on one face of a metal, it went from 0.8 to 1.9 N/m with the mesh and the thickness.", "The moments are sizes, for each element's outermost atoms, however deep those lie. Each is within a sphere whose radius is about 0.4 of its atom's shortest bond, so a change in that bond at the face changes the value by that alone.", "The cut breaks 28.3 Gd–Cd (3.25 Å), 7.1 Cd–Cd (3.76 Å) and 7.1 Gd–Gd (3.76 Å) bonds per nm², for the two new faces together.", "The slab's two sides differ, so its energy and stress are their means, and any pair of numbers is in the order of the terminations.", "The slab is bare and stoichiometric. A learned potential (PET-OMat, with Tb for Gd) chose its cut and starting positions, from which r²SCAN relaxed it, with its middle held. A reconstruction may have been missed, and no other thickness was tried.", "The remaining notes are on the crystal's structure and ground state.", "r²SCAN can choose the wrong magnetic order in a metal."], "values": {"mean_surface_energy_J_per_m2": 1.13, "work_function_eV": [3.29, 3.83], "mean_tensile_surface_stress_averaged_over_directions_N_per_m": 1.1, "outer_atoms_move_out_from_slab_middle_A": [{"Gd": -0.07}, {"Cd": 0.01}], "moment_within_spheres_of_topmost_atoms_μB": [{"Gd": 7.48}, {"Gd": 7.46}], "their_moment_within_spheres_in_the_crystal_μB": [{"Gd": 7.39}, {"Gd": 7.39}]}, "structure": {"cell": {"a": 3.758}, "sites": [["Gd", "1a", 0, 0, 0], ["Cd", "1b", 0.5, 0.5, 0.5]], "relaxed_in": "r²SCAN", "starting_structure": "a calculated one from the Materials Project", "slab": {"atoms": 8, "thickness_A": 15.0, "surface_cell": {"a": 3.76, "b": 3.76, "gamma": 90.0}}}, "ground_state": {"method": "r²SCAN", "program": "dft", "energy_above_hull_meV_per_atom": 0, "magnetic_order": "ferromagnetic"}, "run_times": {"this_property": ["The learned potential PET-OMat, first guess at the structure, which DFT may not use (2 atoms): 9 s on 4 vCPUs (AMD EPYC).", "The learned potential PET-OMat, screening and relaxations of candidate slabs, 3 runs (at most 96 atoms): from 25 s (1 face) to 43 s (8 faces) on 16 vCPUs, summing to 94 s.", "r²SCAN relaxation in a fixed cell (12 atoms, 70 k-points, spin-polarised, cell with vacuum, 4 steps): 92 s on 4 vCPUs (AMD EPYC).", "r²SCAN single point, 3 runs (spin-polarised): from 13 s (2 atoms, 4,050 k-points) to 4.9 min (12 atoms, 165 k-points, cell with vacuum) on 4 vCPUs, summing to 5.9 min.", "r²SCAN relaxation in a fixed cell, 3 runs (spin-polarised, cell with vacuum, 4 steps): from 25 s (8 atoms, 100 k-points) to 1.9 min (28 atoms, 28 k-points) on 16 vCPUs (AMD EPYC), summing to 2.9 min.", "r²SCAN single point, 3 runs (spin-polarised): from 50 s (2 atoms, 3,630 k-points) to 2.6 min (4 atoms, 1,980 k-points) on 4 vCPUs (AMD EPYC), summing to 4.8 min.", "r²SCAN single point, 2 runs (spin-polarised, cell with vacuum): 38 s (14 atoms, 121 k-points) and 2.6 min (28 atoms, 66 k-points) on 16 vCPUs.", "Together these used 2.9 vCPU-hours.", "These runs were for 4 cuts of its faces together."]}}